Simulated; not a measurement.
{"formula": "Cs2TcBrCl5", "space_group": "I4mm", "property": "orbital make-up of the electronic states", "method": {"name": "r²SCAN+rVV10, with Löwdin's projections of the states", "program": "our DFT code", "known_error": "In our tests on 61 crystals, our DFT code and VASP agreed within 0.05 eV on a centre and 1 point on a share nine times in ten, but another choice of orbitals often changes a share by 10 to 60% of itself, and typically moves a centre by 0.1 eV, or by 0.3 for an early metal's d and 0.7 for a metal's p."}, "notes": ["Our DFT code projects the states on free atoms' orbitals, made orthogonal by Löwdin's method, and our own script averages over energy, so counts and shares are approximate.", "A shell's centre is the mean energy of the middle 80% of its filled states, over all its element's atoms, and its marks are the means around their 10% and 90% points. Its count includes its share of the bonds, so a formally empty shell has one too.", "Energies are from the valence-band top, and states are counted down to −12 eV, or −17 for Cs 5p, Br 4p and Cl 3p. A shell may have gaps between its marks, so its centre is a mean and needn't be a level. Weight in a distant band can pull a mark far out, and the centre too.", "The shares of the highest filled and the lowest empty state are means over any states that are degenerate with them. Those within 0.3 eV can differ, since a flatter band nearby can outweigh that state.", "The rest of the states lies in shells that aren't named, such as most elements' outer s, or in no orbital, as between the atoms. Most metals' empty p shells aren't projected on, so their neighbours' counts and shares take in part of that weight.", "The empty d shell of Cs isn't projected on, so the other atoms' shares take in part of that weight.", "These states are calculated without spin–orbit coupling, which would split Br 4p and Cs 5p.", "The remaining notes are on the crystal's structure and ground state.", "Without a U, the gap in r²SCAN+rVV10 of a compound with moments on an open d shell can be several times too narrow.", "r²SCAN+rVV10 can choose the wrong magnetic order, or give one to a crystal that really has none."], "values": {"filled_shells": {"Cs 5p": {"electrons_per_atom": 6.0, "centre_eV": -6.24, "lower_mark_eV": -6.4, "upper_mark_eV": -5.7}, "Tc 4d": {"electrons_per_atom": 5.1, "centre_eV": -2.65, "lower_mark_eV": -3.9, "upper_mark_eV": -0.1}, "Br 4p": {"electrons_per_atom": 5.4, "centre_eV": -1.32, "lower_mark_eV": -3.3, "upper_mark_eV": -0.3}, "Cl 3p": {"electrons_per_atom": 5.5, "centre_eV": -1.93, "lower_mark_eV": -3.8, "upper_mark_eV": -0.6}}, "shares_within_0.3_eV_of_the_valence_band_top_percent": {"Tc 4d": 44, "Cl 3p": 37, "Br 4p": 16, "the rest": 2}, "shares_within_0.3_eV_of_the_conduction_band_bottom_percent": {"Tc 4d": 78, "Cl 3p": 16, "Br 4p": 3, "the rest": 3}, "shares_of_the_highest_filled_state_percent": {"Tc 4d": 40, "Cl 3p": 30, "Br 4p": 29, "the rest": 2}, "shares_of_the_lowest_empty_state_percent": {"Tc 4d": 79, "Cl 3p": 16, "the rest": 5}}, "structure": {"cell": {"a": 7.302, "c": 10.1}, "sites": [["Cs", "4b", 0, 0.5, 0], ["Tc", "2a", 0, 0, 0.2505], ["Br", "2a", 0, 0, 0.0011], ["Cl", "2a", 0, 0, 0.4852], ["Cl", "8c", 0.2294, 0.2294, 0.2498]], "relaxed_in": "r²SCAN+rVV10", "starting_structure": "a calculated one from the Alexandria database"}, "ground_state": {"method": "r²SCAN+rVV10", "program": "our DFT code", "energy_above_hull_meV_per_atom": 2, "magnetic_order": "antiferromagnetic"}, "notes_on_the_results": {"notes": ["The highest energy at which Cs 5p holds most of the states is −6.11 eV, and the next band begins 1.85 eV above that."]}, "run_times": {"this_property": ["Our DFT code, r²SCAN+rVV10 single point with density of states (18 atoms, 48 k-points, 384-point k-mesh for the density of states, spin-polarised): 58 s on 16 vCPUs (AMD EPYC)."]}}